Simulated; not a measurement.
{"material": "amorphous InGaZnO₄", "defect": "interstitial H", "method": "These results are calculated by density functional theory, in the hybrid HSE06 unless a key names another functional. The film is modelled by 6 periodic cells, with no surface, which were chosen from 8 for a low energy and a wide gap. First the learned potential PET-MAD-S 1.6 quenched them from the melt at about 60 K/ps, with springs to keep hot anions from pairing. r²SCAN then aged each by keeping whichever of over 100 local disturbances lowered it, and r²SCAN+rVV10 relaxed it to zero stress. Plain r²SCAN then relaxed its atoms once more. Each site is a random hollow of a cell. The film only relaxes about the defect, and isn't melted or annealed with it, so an impurity that was there during growth may be bonded otherwise. The search can move the defect by a bond or more, and to another place at each charge. Our plane-wave PAW DFT code relaxed each charge at fixed volume and spin, first in r²SCAN (500 eV) from distorted starts and from the neighbouring charges' structures, and then in HSE06 (450 eV) from the best of those, at the k-point (¼, ¼, ¼), with Γ too for the band edges. Spin–orbit coupling and zero-point motion are left out. Charged cells have Kumagai and Oba's correction, and vertical levels that of Gake et al., both in our own code, with the film's dielectric constants from perturbation theory in r²SCAN, at Γ in one to three of its cells.", "known_error": "In our tests, mostly on vacancies, H and main-group guests in oxides and nitrides, a site's thermodynamic level in HSE06 moved by 0.05 eV in VASP at the same structures (root mean square), by 0.2 in a cell four times as large, and by 0.2 with 60% more starts, which moved a mean of six sites by 0.1. Most hardly moved, and a few by 1 eV or more. Those starts moved HSE06's vertical levels by 0.4 eV, and formation energies in both HSE06 and r²SCAN by 0.2, apart from two sites in Si₃N₄. Where we compared them, HSE06's gaps of such cells lay from about 1.5 eV under measured ones (SiO₂ and AlN) to about 1 over (Nb₂O₅), so whether a level near an edge is in a real film's gap isn't settled.", "check_against_measurements": "In HSE06, eleven vertical levels in amorphous oxides were 0.9 eV from measured absorption, photoemission and detrapping energies (root mean square), which misses our bar of 0.6, though an absorption also has the attraction that these leave out. The error in a change was 1.2 eV, against 2.1 for predicting none. HSE06's thermodynamic levels in two silicate glasses failed against redox potentials in melts: under 80% of pairs were in order, and changes were worse than predicting none. A melt compensates each charge and these cells don't, and the errors follow the defect's charge, by about 1 eV for each unit.", "definitions": "A level is the Fermi level at which two relaxed charges are equal in energy, whatever barrier lies between them. A vertical level keeps the atoms of its first charge, and has no attraction between electron and hole. Each method's edges are its own highest filled and lowest empty levels of the same cell with nothing added. They can be tail states, and they and the film's own traps can lie on the miscoordinated atoms that a fast quench leaves. U is the level at which a charge gains an electron less that at which it loses one. It is given only at sites where every carrier is on or beside the defect, so its mean needn't be the difference of the mean levels. A carrier counts as spread if under about half of it lies in a sphere of 15 atoms' volume. So small a cell can't hold a shallow, hydrogen-like state. A state with no unpaired electron is spin-restricted. Each method has its own state of each charge, which is the lowest that it found, except that one with a spread carrier has to be 0.7 eV lower to count, and one with a carrier trapped elsewhere 0.5 eV. Charges that weren't tried can be lower, as the film itself can trap further carriers. A bond is any contact within 0.45 Å of the covalent radii's sum that no third atom bridges at over 80°. Formation energies have the Fermi level at the method's own valence edge, and exchange atoms with H₂ molecules. They leave out what the glass itself gained, where undoing the defect shows a gain. An atom's spin or share is that in its Voronoi cell.", "charges_tried": ["+1", "0", "−1"], "site": "5 of 12", "place_angstrom": [2.73, 2.34, 3.4], "the_host_cells_atoms_by_number_of_bonds_in_r2scan": {"Ga": {"4": 8, "5": 6, "6": 1}, "In": {"5": 9, "6": 6}, "O": {"3": 26, "4": 33, "5": 1}, "Zn": {"4": 9, "5": 6}}, "structure_before_relaxing_made_from_the_r2scan_host": {"lattice_angstrom": [[10.6, -0.059, 0.395], [-0.066, 11.175, 0.141], [0.393, 0.138, 10.858]], "positions_angstrom": {"Ga1": [1.38, 1.58, 4.5], "Ga2": [7.53, 7.0, 7.79], "Ga3": [9.62, 3.79, 11.62], "Ga4": [6.83, 8.03, 1.94], "Ga5": [9.24, 5.79, 5.77], "Ga6": [1.79, 3.6, 10.09], "Ga7": [7.7, 9.01, 9.91], "Ga8": [8.9, 9.95, 2.84], "Ga9": [10.63, 9.94, 10.48], "Ga10": [6.16, 10.02, 4.34], "Ga11": [10.18, 0.3, 7.82], "Ga12": [4.55, 5.73, 8.02], "Ga13": [0.6, 0.94, 1.08], "Ga14": [3.79, 7.86, 2.95], "Ga15": [2.96, 10.73, 3.1], "In16": [4.74, 8.88, 8.29], "In17": [4.04, 1.18, 6.01], "In18": [5.61, 6.95, 5.17], "In19": [6.97, 5.19, 2.85], "In20": [2.23, 6.42, 6.03], "In21": [8.05, 1.34, 9.71], "In22": [6.56, 4.03, 5.97], "In23": [4.73, 2.64, 8.94], "In24": [10.04, 5.07, 8.82], "In25": [2.7, 0.05, 8.93], "In26": [8.59, 1.82, 3.44], "In27": [10.65, 8.45, 7.77], "In28": [0.81, 7.82, 3.64], "In29": [9.82, 7.12, 0.9], "In30": [0.23, 4.5, 3.02], "O31": [0.6, 2.84, 11.37], "O32": [8.21, 6.08, 9.19], "O33": [2.21, 4.14, 2.46], "O34": [0.51, 6.43, 2.05], "O35": [2.48, 11.25, 4.87], "O36": [0.88, 3.6, 8.49], "O37": [1.32, 8.24, 10.39], "O38": [10.33, 5.34, 10.89], "O39": [8.12, 6.76, 2.06], "O40": [5.58, 7.15, 3.04], "O41": [2.74, 2.77, 5.14], "O42": [0.54, 1.57, 6.31], "O43": [2.83, 6.67, 3.99], "O44": [5.39, 4.55, 9.18], "O45": [3.86, 10.44, 7.25], "O46": [8.47, 1.33, 7.61], "O47": [1.84, 1.09, 2.49], "O48": [6.68, 8.7, 5.5], "O49": [3.15, 2.37, 10.46], "O50": [8.86, 3.96, 2.55], "O51": [7.97, 11.05, 4.67], "O52": [1.2, -0.35, -0.07], "O53": [6.78, 8.56, 8.34], "O54": [3.13, 1.77, 7.86], "O55": [9.65, 8.81, 4.06], "O56": [5.58, 0.54, 4.77], "O57": [8.51, 3.34, 10.25], "O58": [6.19, 5.92, 7.02], "O59": [2.16, 9.14, 2.52], "O60": [5.65, 2.38, 6.96], "O61": [4.06, 10.01, 10.06], "O62": [4.07, 7.58, 6.56], "O63": [4.29, 9.35, 4.07], "O64": [10.51, 2.56, 4.36], "O65": [3.48, 7.29, 1.2], "O66": [7.12, 10.67, 10.28], "O67": [7.86, 2.65, 5.19], "O68": [10.95, 5.73, 5.14], "O69": [5.98, 4.92, 0.96], "O70": [9.68, 0.44, 2.34], "O71": [9.35, 9.18, 1.2], "O72": [4.34, 11.2, 1.99], "O73": [1.4, 8.38, 5.66], "O74": [4.21, 7.08, 9.25], "O75": [0.95, 6.62, 7.83], "O76": [9.0, 7.33, 6.73], "O77": [7.11, 1.85, 1.99], "O78": [5.32, 4.84, 4.45], "O79": [6.61, 8.07, 11.09], "O80": [1.01, 10.21, 8.31], "O81": [9.51, 10.02, 7.08], "O82": [9.87, 11.61, 9.85], "O83": [7.02, 9.69, 2.68], "O84": [9.47, 8.56, 9.65], "O85": [2.6, 5.19, 10.42], "O86": [4.55, 2.83, 2.53], "O87": [6.02, 1.85, 10.33], "O88": [9.13, 4.42, 7.02], "O89": [7.72, 5.6, 4.8], "O90": [3.25, 4.88, 7.04], "Zn91": [2.38, 8.95, 0.52], "Zn92": [7.26, 0.97, 6.08], "Zn93": [7.14, 4.77, 10.0], "Zn94": [3.66, 4.05, 3.83], "Zn95": [3.07, 9.4, 5.75], "Zn96": [8.57, 9.28, 5.63], "Zn97": [1.99, 3.18, 6.99], "Zn98": [5.28, 6.62, 10.97], "Zn99": [5.12, -0.26, 0.12], "Zn100": [5.55, 1.21, 2.92], "Zn101": [2.28, 5.76, 1.36], "Zn102": [5.82, 2.95, 1.01], "Zn103": [2.97, 2.49, 1.53], "Zn104": [9.54, 2.65, 6.36], "Zn105": [2.14, 6.77, 9.43], "H106": [2.73, 2.34, 3.4]}}, "gap_in_hse06_ev": 2.5, "gap_in_r2scan_ev": 1.34, "levels": [{"charges": "+1/0", "above_valence_edge_in_hse06_ev": null, "below_conduction_edge_in_hse06_ev": null, "notes_on_hse06": ["Here there is no value, as a carrier is spread over the cell at charge 0."]}, {"charges": "0/−1", "above_valence_edge_in_hse06_ev": null, "below_conduction_edge_in_hse06_ev": null, "notes_on_hse06": ["Here there is no value, as a carrier is spread over the cell at charge 0."]}, {"charges": "+1/−1", "above_valence_edge_in_hse06_ev": 3.36, "below_conduction_edge_in_hse06_ev": -0.85, "above_valence_edge_in_r2scan_ev": 2.34, "notes_on_hse06": ["Here it lies above the conduction edge, so charge −1 is at best metastable."]}], "vertical_levels": [{"from_charge": "−1", "to_charge": "0", "above_valence_edge_in_hse06_ev": 0.12, "below_conduction_edge_in_hse06_ev": 2.39}], "states_in_hse06": [{"charge": "+1", "unpaired_electrons": 0, "carriers": "on or beside the defect", "lowest_of_the_charges_tried_at_fermi_levels": "throughout the gap", "formation_energy_in_hse06_ev": -3.12, "formation_energy_in_r2scan_ev": -2.07, "correction_included_in_hse06_ev": 0.1, "bonds_of_the_added_H": "O at 0.99 Å", "other_minima": [{"uncorrected_energy_over_this_in_hse06_ev": 0.2, "unpaired_electrons": 0}, {"uncorrected_energy_over_this_in_hse06_ev": 0.31, "unpaired_electrons": 0}], "unpaired_electrons_tried_in_either_method": [0], "starts": {"HSE06": 3, "r²SCAN": 22}, "largest_force_ev_per_angstrom": 0.035, "relaxed_positions_of_atoms_that_moved_over_0.15_angstrom": {"In16": [5.08, 8.83, 7.43], "In18": [5.7, 6.84, 5.08], "In19": [7.18, 5.04, 2.93], "In21": [8.08, 1.19, 9.54], "In25": [2.82, -0.14, 8.86], "O32": [8.13, 5.96, 9.28], "O44": [5.34, 4.71, 9.34], "O48": [6.49, 8.8, 5.62], "O49": [3.26, 2.58, 10.49], "O55": [9.52, 8.72, 4.0], "O57": [8.58, 3.1, 10.37], "O59": [2.01, 9.28, 2.62], "O61": [4.07, 10.0, 10.26], "O62": [4.02, 7.63, 6.1], "O63": [4.25, 9.47, 3.94], "O65": [3.39, 7.51, 1.19], "O69": [6.09, 4.53, 1.28], "O72": [4.3, 11.43, 2.0], "O74": [4.05, 7.41, 8.81], "O77": [7.16, 1.76, 2.14], "O79": [6.64, 7.84, 11.01], "O82": [9.88, 11.49, 9.73], "O85": [2.58, 5.38, 10.32], "O86": [4.53, 2.98, 2.63], "O87": [6.1, 1.75, 10.18], "Zn91": [2.12, 9.14, 0.67], "Zn93": [6.72, 5.59, 10.5], "Zn94": [3.58, 4.21, 3.95], "Zn95": [2.9, 9.49, 5.63], "Zn98": [4.79, 8.13, 10.47], "Zn100": [5.54, 1.35, 2.98], "Zn102": [6.54, 2.76, 0.65], "Zn105": [2.06, 6.91, 9.3], "H106": [5.04, 3.66, 2.13]}}, {"charge": "0", "unpaired_electrons": 1, "carriers": "some spread over the cell", "bonds_of_the_added_H": "O at 0.99 Å", "atoms_with_most_spin": [{"atom": "In22", "spin": 0.03, "from_the_added_atom_angstrom": 4.2, "bonds": "O at 2.07, O at 2.08, O at 2.12, O at 2.22, O at 2.34 Å"}], "other_minima": [{"uncorrected_energy_over_this_in_hse06_ev": 0.16, "unpaired_electrons": 1}, {"uncorrected_energy_over_this_in_hse06_ev": 0.31, "unpaired_electrons": 1}], "unpaired_electrons_tried_in_either_method": [1], "starts": {"HSE06": 3, "r²SCAN": 25}, "largest_force_ev_per_angstrom": 0.016, "relaxed_positions_of_atoms_that_moved_over_0.15_angstrom": {"In16": [5.08, 8.83, 7.44], "In18": [5.71, 6.84, 5.09], "In19": [7.18, 5.03, 2.94], "In21": [8.08, 1.19, 9.54], "In25": [2.82, -0.14, 8.86], "O32": [8.14, 5.96, 9.29], "O43": [2.72, 6.65, 3.88], "O44": [5.35, 4.7, 9.35], "O48": [6.5, 8.8, 5.62], "O49": [3.27, 2.58, 10.5], "O55": [9.51, 8.72, 4.01], "O57": [8.58, 3.1, 10.36], "O59": [2.01, 9.28, 2.62], "O61": [4.07, 10.0, 10.27], "O62": [4.02, 7.64, 6.1], "O63": [4.25, 9.47, 3.93], "O65": [3.39, 7.51, 1.19], "O66": [7.16, 10.59, 10.41], "O69": [6.09, 4.53, 1.28], "O72": [4.29, 11.44, 2.0], "O74": [4.06, 7.41, 8.82], "O77": [7.16, 1.74, 2.12], "O79": [6.65, 7.84, 11.01], "O82": [9.88, 11.49, 9.73], "O85": [2.58, 5.38, 10.32], "O86": [4.54, 2.99, 2.63], "O87": [6.1, 1.75, 10.18], "Zn91": [2.12, 9.14, 0.67], "Zn93": [6.72, 5.61, 10.5], "Zn94": [3.57, 4.22, 3.95], "Zn95": [2.9, 9.48, 5.64], "Zn98": [4.79, 8.13, 10.47], "Zn100": [5.54, 1.35, 2.97], "Zn102": [6.54, 2.77, 0.64], "Zn105": [2.07, 6.92, 9.3], "H106": [5.05, 3.67, 2.12]}}, {"charge": "−1", "unpaired_electrons": 0, "formation_energy_in_hse06_ev": 3.6, "formation_energy_in_r2scan_ev": 2.61, "correction_included_in_hse06_ev": 0.05, "bonds_of_the_added_H": "Zn at 1.61, Zn at 1.73 Å", "other_minima": [{"uncorrected_energy_over_this_in_hse06_ev": -0.48, "unpaired_electrons": 0, "carriers": "some spread over the cell"}, {"uncorrected_energy_over_this_in_hse06_ev": -0.37, "unpaired_electrons": 0, "carriers": "some spread over the cell"}], "unpaired_electrons_tried_in_either_method": [0], "starts": {"HSE06": 3, "r²SCAN": 16}, "largest_force_ev_per_angstrom": 0.014, "relaxed_positions_of_atoms_that_moved_over_0.15_angstrom": {"Ga2": [7.58, 7.16, 7.87], "Ga5": [9.05, 5.78, 5.73], "Ga8": [8.91, 9.9, 2.69], "Ga10": [6.13, 10.18, 4.3], "In18": [5.7, 7.08, 5.28], "In19": [7.0, 5.04, 2.74], "In20": [2.46, 6.46, 6.06], "In22": [6.21, 3.98, 5.64], "In24": [10.14, 5.2, 8.76], "O43": [2.68, 6.69, 3.94], "O48": [6.65, 8.88, 5.51], "O51": [7.84, 11.18, 4.74], "O53": [6.8, 8.71, 8.45], "O56": [5.42, 0.65, 4.62], "O57": [8.37, 3.25, 10.36], "O58": [6.25, 6.11, 7.14], "O62": [4.06, 7.79, 6.6], "O66": [7.21, 10.68, 10.56], "O68": [10.71, 5.77, 4.99], "O72": [4.29, 11.47, 2.04], "O78": [4.54, 5.3, 5.35], "O81": [9.66, 10.08, 6.92], "O84": [9.46, 8.64, 9.51], "O86": [5.59, 3.64, 3.61], "O87": [6.0, 1.75, 10.15], "O89": [7.45, 5.6, 4.8], "O90": [3.04, 4.99, 7.46], "Zn92": [7.19, 1.11, 6.12], "Zn93": [7.21, 4.81, 9.86], "Zn94": [3.65, 4.26, 3.94], "Zn100": [5.45, 1.69, 2.97], "Zn102": [5.99, 2.89, 0.75], "H106": [4.53, 2.92, 1.68]}}]}